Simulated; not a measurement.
{"material": "amorphous SiO₂/largely crystalline HfO₂ with an oxide layer of 75% Zr and 25% Pr", "family": "dipole layers between amorphous silica and largely crystalline hafnia", "design": {"dopant": "Pr", "codopant": "Zr", "share": 75}, "added_cations_1e14_per_cm2": {"Pr": 1.81, "Zr": 5.44}, "method": "Learned potentials made this structure. NEP89 quenched the two films, and PET-MAD relaxed them, and then, with every mass set to 25 u, melted the middle of the stack at 5000 K, held it at 3200 K for 4.5 ps, cooled it to 1400 K in 9 ps and then to 100 K, and relaxed it. r²SCAN in our DFT code at 500 eV (PAW, Γ point, dipole correction) then relaxed it for up to 12 steps, towards 0.12 eV/Å. Atoms tagged 0 stayed where the potentials put them, and those tagged 2 moved as one body. The undoped stacks' and crystalline oxides' values were calculated beforehand in our DFT code, with the same PAW files. A threshold shift is the vacuum step of a blank, which is the same stack with a layer of HfO₂, less this stack's. The learned potential is poor for open 4f shells, so it melted La in place of Pr, and only the DFT relaxation tells the two apart. There Pr is trivalent, with its 4f electrons held in the core, so their levels are left out of the gap.", "check_against_measurements": "This method missed its check: for six elements, differences between mean shifts were 0.32 V off, where 0.25 was allowed and predicting no change gives 0.44. That supports a large change's direction, and not its size. The other quantities are unchecked. No measured shift was compared for Pr. No measured shift was compared for Zr.", "limits": "There is no silicon channel, gate metal or fixed charge, and the layer was put at the interface by hand. The potentials have no explicit long-range electrostatics. PET-MAD's energies favour large dipoles more than r²SCAN's do, so it probably exaggerates differences between layers. The slab's free faces can set its gap. The melt's height is fixed by an assumed volume for each oxide, which the added thickness mostly repeats.", "note": "This is one small glass. Its step scatters from glass to glass by 0.6 to 1.2 V, depending on the layer, so only the mean of many is a prediction. A state's shares are as our DFT code divides it among the atoms, and another division would give other shares.", "caution": "Some of these results are doubtful; see the notes after them.", "zero_of_the_shifts": "The blank only adds HfO₂ to HfO₂, which should shift nothing, yet its vacuum step lies 0.26 ± 0.05 V from that of the stack with no layer, for an unknown cause. So the zero of these shifts is unsure by about that much, and those from the blank were mostly more negative than the measured ones.", "threshold_shift_of_all_cells_V": {"mean": -0.261, "standard_error": 0.068, "cells": 128, "mean_from_the_stack_with_no_layer": 0.004}, "r2SCAN": {"vacuum_step_hafnia_less_silica_eV": -0.433, "slab_gap_eV": 3.788, "highest_filled_state_shares": {"O": 0.94, "Si": 0.0, "Hf": 0.06, "Zr": 0.0, "Pr": 0.0}, "lowest_empty_state_shares": {"O": 0.35, "Si": 0.01, "Hf": 0.07, "Zr": 0.55, "Pr": 0.02}, "threshold_shift_V": -1.953, "largest_force_left_eV_per_angstrom": 0.097, "dopants": {"Pr": {"effective_coordination_number": 5.25, "oxygen_bond_angstrom": 2.394, "share_of_its_oxygens_on_Si": 0.42, "share_of_its_oxygens_on_Hf": 0.67}, "Zr": {"effective_coordination_number": 4.8, "oxygen_bond_angstrom": 2.038, "share_of_its_oxygens_on_Si": 0.31, "share_of_its_oxygens_on_Hf": 0.58}}, "Si_O_Si_bridges": 41, "oxygens_on_one_Si": 13, "O_O_bonds": 0}, "structure_from_the_learned_potentials": {"cell_angstrom": [10.5, 10.5, 29.0], "elements": "O Si Si Si O O O Si O O O Si Si O Si O Si Si Si O Si O O Si O O O Si Si O O O O O Si O O Si O O Si O O O O Si O O Si O O O O Si O Si O O O Si Si O O Si O O O O O O O O Hf O O Hf O O O O Hf O O Hf Hf O Hf O O O Hf O Hf O O O O O Hf O Hf O O O Hf O O Hf O O Hf Hf O O Hf O O O O Hf Hf O O O O Hf O Hf O O Hf O O O Hf O O O Hf O Hf O O Hf Zr O O O O Pr O O O O O O O Zr O O Zr Pr Zr Zr O O Zr", "tags": "11100011111001000110111001011001110001011000001100101011000001110010000121212211121221122211111221212111221211112122221122111122221211222222112111111111111111111111111", "positions_angstrom": [[3.806, 3.498, 12.341], [3.662, 4.541, 11.106], [6.615, 7.064, 8.998], [1.159, 3.825, 5.807], [6.919, 7.622, 5.822], [6.469, 1.469, 6.044], [4.22, 1.603, 19.897], [9.949, 4.121, 13.945], [5.599, 1.504, 12.885], [6.245, 3.313, 10.904], [4.053, 9.306, 11.018], [8.874, 3.632, 6.132], [10.361, 4.846, 8.307], [7.053, 0.863, 10.75], [3.841, 4.795, 5.61], [1.033, 4.197, 7.393], [7.846, 0.888, 6.721], [8.294, 1.168, 9.781], [3.62, 10.437, 9.99], [4.77, 3.497, 5.211], [6.515, 4.947, 10.986], [9.737, 0.434, 10.019], [1.019, 3.801, 14.211], [8.081, 8.376, 6.706], [1.217, 0.791, 8.043], [7.318, 5.5, 12.239], [1.856, 8.238, 7.224], [2.888, 0.434, 14.326], [0.514, 10.449, 9.202], [8.982, 2.022, 6.425], [10.392, 9.069, 8.676], [4.977, 5.503, 11.09], [6.008, 7.886, 10.245], [6.526, 3.598, 14.264], [2.26, 1.358, 6.941], [3.602, 4.779, 7.21], [3.718, 9.927, 8.434], [5.804, 1.781, 11.29], [2.317, 4.683, 5.018], [8.802, 2.664, 10.147], [1.253, 0.924, 11.865], [7.567, 8.204, 8.266], [1.594, 2.268, 5.792], [10.159, 4.002, 5.18], [4.715, 6.122, 5.289], [6.066, 3.047, 6.095], [2.504, 5.585, 11.564], [4.487, 1.255, 10.357], [0.318, 7.854, 7.7], [0.245, 6.421, 8.473], [10.499, 0.37, 12.638], [8.157, 9.908, 6.165], [0.909, 2.339, 11.144], [4.162, 3.597, 8.152], [9.116, 2.995, 14.799], [5.385, 8.534, 11.571], [7.372, 3.883, 5.57], [3.384, 2.216, 7.753], [7.768, 0.681, 8.307], [3.17, 9.232, 7.058], [5.41, 7.195, 6.299], [3.65, 3.882, 9.639], [7.15, 5.648, 9.623], [10.093, 3.305, 10.923], [5.585, 6.609, 7.814], [2.811, 0.039, 6.164], [1.826, 0.033, 10.356], [9.612, 7.793, 6.579], [8.996, 4.578, 7.455], [4.389, 8.449, 6.367], [5.712, 3.369, 7.666], [4.745, 7.655, 12.763], [4.176, 10.48, 23.553], [6.68, 8.578, 15.252], [5.648, 10.481, 22.168], [8.219, 10.444, 19.798], [2.883, 8.737, 23.925], [8.168, 6.979, 21.974], [0.751, 5.055, 16.561], [7.497, 7.764, 17.993], [5.617, 1.584, 18.379], [8.171, 3.48, 21.975], [6.862, 10.367, 18.183], [4.176, 3.48, 23.556], [6.76, 5.233, 22.46], [6.506, 9.355, 12.397], [0.788, 5.339, 18.59], [5.643, 6.981, 22.166], [0.077, 1.73, 23.976], [0.076, 8.731, 23.979], [7.984, 9.215, 16.683], [7.679, 0.552, 15.417], [3.137, 3.35, 19.914], [9.451, 1.551, 19.9], [9.377, 8.84, 20.155], [2.922, 10.481, 21.968], [5.324, 8.729, 23.981], [1.512, 0.001, 18.426], [9.428, 3.48, 23.556], [9.954, 6.624, 19.23], [1.509, 5.235, 22.454], [1.731, 1.813, 20.31], [6.851, 8.723, 20.299], [9.546, 5.638, 14.467], [1.513, 1.732, 22.453], [0.392, 6.984, 22.163], [4.376, 10.369, 18.105], [6.763, 1.73, 22.461], [6.9, 1.683, 20.254], [9.983, 3.83, 18.933], [7.388, 2.916, 15.942], [8.158, 7.108, 19.864], [5.648, 3.481, 22.169], [1.838, 7.084, 14.369], [1.512, 8.733, 22.452], [0.397, 10.482, 22.163], [0.074, 5.232, 23.979], [5.321, 5.232, 23.982], [7.389, 5.207, 20.136], [8.222, 3.329, 19.79], [9.426, 6.981, 23.556], [8.174, 10.474, 21.976], [4.773, 6.884, 17.789], [1.987, 3.31, 18.204], [3.648, 4.23, 16.067], [0.406, 8.762, 18.797], [2.92, 3.483, 21.972], [9.43, 10.478, 23.555], [8.134, 5.233, 23.93], [8.137, 1.733, 23.931], [0.38, 6.87, 15.614], [2.88, 5.237, 23.925], [7.51, 2.694, 18.001], [9.45, 10.132, 17.951], [6.761, 8.731, 22.459], [2.916, 6.99, 21.97], [0.395, 3.483, 22.164], [2.884, 1.734, 23.925], [4.173, 6.982, 23.554], [5.324, 1.73, 23.982], [3.057, 10.356, 19.825], [3.053, 1.963, 14.927], [8.134, 8.73, 23.932], [0.5, 1.773, 18.626], [4.599, 3.296, 14.191], [1.103, 7.355, 17.497], [9.569, 8.447, 15.683], [1.61, 8.85, 20.326], [4.642, 5.408, 14.174], [10.141, 0.519, 14.892], [4.22, 8.772, 20.108], [1.679, 10.163, 14.986], [4.288, 10.172, 14.536], [0.025, 4.393, 9.828], [0.449, 1.949, 16.613], [1.964, 5.077, 20.178], [2.612, 0.746, 12.706], [5.398, 8.647, 18.639], [5.528, 2.211, 16.4], [6.865, 4.898, 16.448], [5.057, 5.036, 17.275], [6.96, 6.181, 14.279], [1.803, 3.342, 16.016], [6.178, 10.243, 14.138], [4.828, 3.792, 18.818], [9.677, 3.917, 12.346], [3.278, 6.439, 13.203]]}, "structure_after_r2SCAN": {"cell_angstrom": [10.5, 10.5, 29.0], "elements": "O Si Si Si O O O Si O O O Si Si O Si O Si Si Si O Si O O Si O O O Si Si O O O O O Si O O Si O O Si O O O O Si O O Si O O O O Si O Si O O O Si Si O O Si O O O O O O O O Hf O O Hf O O O O Hf O O Hf Hf O Hf O O O Hf O Hf O O O O O Hf O Hf O O O Hf O O Hf O O Hf Hf O O Hf O O O O Hf Hf O O O O Hf O Hf O O Hf O O O Hf O O O Hf O Hf O O Hf Zr O O O O Pr O O O O O O O Zr O O Zr Pr Zr Zr O O Zr", "tags": "11100011111001000110111001011001110001011000001100101011000001110010000121212211121221122211111221212111221211112122221122111122221211222222112111111111111111111111111", "positions_angstrom": [[3.788, 3.391, 12.294], [3.663, 4.483, 11.11], [6.622, 7.048, 8.992], [1.159, 3.825, 5.807], [6.919, 7.622, 5.822], [6.469, 1.469, 6.044], [4.059, 1.378, 19.746], [9.848, 3.962, 13.871], [5.571, 1.439, 12.865], [6.245, 3.271, 10.876], [4.013, 9.226, 11.008], [8.874, 3.632, 6.132], [10.361, 4.846, 8.307], [7.093, 0.862, 10.774], [3.841, 4.795, 5.61], [1.033, 4.197, 7.393], [7.846, 0.888, 6.721], [8.301, 1.157, 9.768], [3.616, 10.391, 10.001], [4.77, 3.497, 5.211], [6.52, 4.908, 10.963], [9.736, 0.421, 10.007], [0.921, 3.637, 14.103], [8.081, 8.376, 6.706], [1.217, 0.791, 8.043], [7.329, 5.467, 12.195], [1.856, 8.238, 7.224], [2.805, 0.291, 14.248], [0.514, 10.445, 9.194], [8.982, 2.022, 6.425], [10.392, 9.069, 8.676], [4.976, 5.445, 11.08], [5.991, 7.857, 10.223], [6.464, 3.542, 14.179], [2.26, 1.358, 6.941], [3.602, 4.779, 7.21], [3.718, 9.927, 8.434], [5.808, 1.746, 11.281], [2.317, 4.683, 5.018], [8.824, 2.664, 10.02], [1.236, 0.919, 11.816], [7.567, 8.204, 8.266], [1.594, 2.268, 5.792], [10.159, 4.002, 5.18], [4.715, 6.122, 5.289], [6.066, 3.047, 6.095], [2.505, 5.52, 11.577], [4.509, 1.193, 10.35], [0.318, 7.854, 7.7], [0.245, 6.421, 8.473], [10.459, 0.393, 12.56], [8.157, 9.908, 6.165], [0.924, 2.329, 11.07], [4.162, 3.597, 8.152], [9.025, 2.795, 14.674], [5.367, 8.479, 11.558], [7.372, 3.883, 5.57], [3.384, 2.216, 7.753], [7.768, 0.681, 8.307], [3.17, 9.232, 7.058], [5.41, 7.195, 6.299], [3.64, 3.857, 9.631], [7.147, 5.624, 9.597], [10.09, 3.273, 10.86], [5.585, 6.609, 7.814], [2.811, 0.039, 6.164], [1.821, 0.001, 10.332], [9.612, 7.793, 6.579], [8.996, 4.578, 7.455], [4.389, 8.449, 6.367], [5.712, 3.369, 7.666], [4.794, 7.563, 12.752], [3.986, 10.244, 23.387], [6.59, 8.441, 15.127], [5.458, 10.245, 22.002], [8.055, 10.234, 19.664], [2.694, 8.502, 23.759], [7.978, 6.743, 21.808], [0.645, 4.867, 16.43], [7.37, 7.568, 17.828], [5.45, 1.389, 18.224], [7.982, 3.244, 21.809], [6.71, 10.169, 18.034], [3.986, 3.245, 23.39], [6.57, 4.997, 22.293], [6.478, 9.351, 12.331], [0.611, 5.11, 18.454], [5.453, 6.746, 22.0], [-0.113, 1.494, 23.81], [-0.113, 8.496, 23.812], [7.873, 9.048, 16.571], [7.625, 0.405, 15.339], [2.969, 3.116, 19.763], [9.282, 1.346, 19.773], [9.206, 8.613, 20.003], [2.733, 10.246, 21.801], [5.134, 8.493, 23.815], [1.364, -0.223, 18.266], [9.238, 3.244, 23.39], [9.784, 6.399, 19.083], [1.32, 4.999, 22.288], [1.56, 1.583, 20.144], [6.68, 8.501, 20.131], [9.411, 5.461, 14.421], [1.323, 1.496, 22.286], [0.202, 6.748, 21.997], [4.222, 10.177, 17.932], [6.573, 1.495, 22.295], [6.72, 1.462, 20.084], [9.804, 3.604, 18.756], [7.303, 2.74, 15.82], [7.987, 6.884, 19.699], [5.458, 3.246, 22.003], [1.744, 6.957, 14.313], [1.322, 8.497, 22.285], [0.207, 10.246, 21.996], [-0.115, 4.996, 23.812], [5.132, 4.996, 23.816], [7.209, 4.982, 19.963], [8.063, 3.111, 19.646], [9.236, 6.745, 23.389], [7.984, 10.239, 21.809], [4.634, 6.714, 17.63], [1.826, 3.075, 18.061], [3.559, 4.028, 15.986], [0.24, 8.552, 18.664], [2.731, 3.247, 21.806], [9.241, 10.242, 23.389], [7.944, 4.997, 23.763], [7.947, 1.497, 23.764], [0.272, 6.71, 15.517], [2.691, 5.001, 23.759], [7.328, 2.496, 17.858], [9.315, 9.984, 17.84], [6.572, 8.495, 22.293], [2.726, 6.754, 21.803], [0.206, 3.247, 21.997], [2.694, 1.498, 23.758], [3.983, 6.747, 23.388], [5.135, 1.495, 23.815], [2.898, 10.134, 19.663], [2.971, 1.809, 14.854], [7.944, 8.494, 23.766], [0.323, 1.53, 18.472], [4.544, 3.162, 14.159], [0.962, 7.15, 17.382], [9.483, 8.308, 15.568], [1.45, 8.625, 20.164], [4.556, 5.314, 14.174], [10.022, 0.34, 14.782], [4.058, 8.558, 19.934], [1.59, 9.996, 14.852], [4.194, 10.006, 14.43], [0.037, 4.41, 9.828], [0.321, 1.746, 16.454], [1.784, 4.837, 20.03], [2.589, 0.67, 12.632], [5.247, 8.467, 18.474], [5.452, 1.966, 16.142], [6.77, 4.726, 16.387], [4.957, 4.868, 17.181], [6.86, 6.064, 14.261], [1.694, 3.155, 15.911], [6.088, 10.167, 14.09], [4.671, 3.539, 18.648], [9.584, 3.817, 12.271], [3.253, 6.403, 13.197]]}, "notes_on_the_results": {"known_limit": "Where our DFT code holds a lanthanide's 4f shell in the core, it uses pslibrary's PAW files with an added f projector. That projector was set by agreement with VASP, so a repeat in VASP isn't wholly independent. "}, "run_times": ["melt and quench of 2 cells with the learned potential PET-MAD, 64 runs (167 atoms): 2,138 to 7,939 s each on 4 vCPUs (AMD EPYC, Intel Xeon).", "r²SCAN relaxation in our DFT code, 128 runs (167 atoms): 136 to 1,283 s each on 16 vCPUs (AMD EPYC, Intel Xeon).", "HSE06 single point in our DFT code, 4 runs (167 atoms): 531 to 1,352 s each on 16 vCPUs (AMD EPYC, Intel Xeon)."]}